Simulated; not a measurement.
{"formula": "LiTaOsSi", "space_group": "F-43m", "property": "refractive index and optical absorption", "method": {"name": "r²SCAN by independent particles, moved to HSE06's gap, without excitons, local fields, phonons or spin–orbit coupling", "program": "dft", "known_error": "In our tests on 54 crystals with direct gaps over 1.2 eV, it missed the refractive index measured below the gap by 3% on average, while Abbe numbers were about a quarter too high, and absorption near the edge was often only half the measured."}, "notes": ["The onsets share the error of HSE06's gap. In our tests on 13 compounds of Ru, Rh or Os without moments, to which it gave under 2.3 eV, HSE06's gap was always wider than the measured one, by 0.35 eV on average.", "Coordinates of k are in the reciprocal axes of the conventional cell.", "The remaining notes are on the crystal's structure and ground state.", "In an intermetallic compound, boride, carbide or silicide of a transition metal, the gap in r²SCAN can be too wide as well as too narrow."], "caution": "Some of these results are doubtful; see the notes after them.", "structure": {"cell": {"a": 6.042}, "sites": [["Li", "4a", 0, 0, 0], ["Ta", "4c", 0.25, 0.25, 0.25], ["Os", "4b", 0.5, 0.5, 0.5], ["Si", "4d", 0.75, 0.75, 0.75]], "relaxed_in": "r²SCAN", "starting_structure": "a calculated one from the Open Quantum Materials Database"}, "values": {"refractive_index_at_long_wavelengths": 4.15, "electronic_permittivity": 17.2, "refractive_index_at_589_nm": 5.29, "abbe_number": null, "onset_of_direct_absorption_at_1_per_μm_eV": 2.32, "onset_above_band_gap_eV": 1.27, "onset_of_direct_absorption_at_10_per_μm_eV": 2.33, "direct_absorption_at_589_nm_per_μm": 0, "efficiency_of_an_ideal_solar_cell_0.5_μm_thick_by_direct_absorption_percent": 5.7}, "ground_state": {"method": "r²SCAN", "program": "dft", "energy_above_hull_meV_per_atom": 0, "magnetic_order": "none"}, "notes_on_the_results": {"notes": ["Every transition is moved up by 0.40 eV, which makes the least direct gap 2.32 eV, as in HSE06. The band gap in HSE06 is 1.05 eV, and without phonons nothing is absorbed between the two.", "The transition across r²SCAN's least direct gap, at a point near k = (0.78, 0.48, 0), is allowed: its Kane energy 2|p|²/m is 1.79 eV, as a mean over polarisations.", "Up to 9 eV, the mean ε₂, smoothed by 0.1 eV, has peaks of 25 at 2.6 eV, 21 at 5.6 eV and 15 at 7.4 eV.", "The index rises by 0.7647 from 656 to 486 nm, for an Abbe number of 5.6, which doesn't count, since the crystal absorbs at or near those wavelengths.", "Sunlight (AM1.5G) offers 45.6 mA/cm² above the band gap of 1.05 eV, of which a film 500 nm thick on a mirror, with no reflection at its front, absorbs 8.7 by direct transitions. With only the radiative loss of a perfect absorber with that gap, a film's efficiency would be 5.7%. With so indirect a gap a real film also absorbs with a phonon's help, as silicon does, and could be far more efficient.", "Spin–orbit coupling, which is left out, narrows the least direct gap by 0.24 eV, and may move the onsets by as much. The absorption at 589 nm could then be much stronger."]}, "run_times": {"this_property": ["HSE06 single point with band energies (4 atoms, 7×7×7 k-mesh, bands at 8 k-points): 6 s on 16 vCPUs (AMD EPYC).", "r²SCAN single point with independent-particle optics (4 atoms, 8×8×8 k-mesh, 41 bands, k·p interpolation between the k-points): 19 s on 4 vCPUs (Intel Xeon).", "r²SCAN single point with independent-particle optics (4 atoms, 8×8×8 k-mesh, 1 k-point for the optics, 17 empty bands): 8 s on 4 vCPUs (Intel Xeon).", "Together these used 3.4 vCPU-minutes."]}}